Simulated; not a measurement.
{"fragment": "Al(C2H5)2", "formula": "AlC4H10", "face": "RhAl(110)", "about": "Part of a network of reactions for the thermal atomic layer deposition of RhAl on itself. The slab was cut from the crystal at rev-vdW-DF2's lattice (a = 2.990 Å), and is 6.4 Å thick, with its lowest 50% of atoms held and Al and Rh outermost. In rev-vdW-DF2 it had the lowest surface energy of 8 endings of 5 low-index faces that aren't polar, each in its smallest cell, at chemical potentials midway between those of the film's equilibria with its two neighbouring solids. In rev-vdW-DF2's tests of this slab with Cl, CO and an adatom, a finer k-mesh than the energies' moved an energy of adsorption by up to 0.04 eV (2.3%), a wider cell (where the site was the same) by 0.009 eV (0.5%), and more held layers by 0.06 eV (3.7%), where the percentages are of those energies' mean size.", "method": "Plane-wave PAW DFT. rev-vdW-DF2 made the structures and vibrations, from starts that learned potentials proposed, and r²SCAN+rVV10, optB88-vdW and RPBE are single points on those structures. optB88-vdW is close kin to rev-vdW-DF2, so their agreement shows little, and RPBE has no dispersion, so it binds large fragments too weakly. A star marks what is adsorbed. Each fragment is alone in its cell on a clean face, where a film that grows is crowded and rough. Energies are electronic, with no zero-point energy unless they say so. The slab is Al32Rh32, with its lowest 32 atoms held, in a cell of 1.01 nm² by 25 Å, with a dipole correction. Its k-mesh is 2×2 shifted for structures and 3×3 for energies, which are extrapolated from a Gaussian smearing of 0.2 eV. Each energy had a search for lower electronic states. rev-vdW-DF2's also tested for a magnet, and the other methods have spin only where it found one. Free molecules and solids were relaxed in rev-vdW-DF2 too, in cells and meshes of their own, and each method has one cutoff for them and the slab. Atoms count as bonded within 1.22 times the sum of their covalent radii plus 0.1 Å, and hollows of different stacking aren't told apart. Wavenumbers are with the slab held still, so by the reduced mass the stretch of a bond to one of its atoms is too low, by up to about half where that atom is much the lighter.", "search": "The learned potential PET-MAD relaxed 112 starts, which were made by docking it at random sites. It then tried 96 changes to the lowest. Another learned potential relaxed 144 more starts. DFT relaxed 5 of the proposed structures.", "known_errors": ["Against 9 binding energies of H, O and small molecules on Ru, Rh and Ir, derived from measurements, the mean absolute error was 0.33 eV (29% of the mean size) in rev-vdW-DF2, 0.49 (43%) in r²SCAN+rVV10, 0.33 (29%) in optB88-vdW and 0.29 (25%) in RPBE. In rev-vdW-DF2, all of them were too strong. RPBE's error is mostly that of NH₃ and two alkanes, which it binds too weakly or not at all. In rev-vdW-DF2, 7 differences between them of over 0.2 eV (0.61 on average) were 25% off, and 100% had the right sign. So rev-vdW-DF2 missed our pass mark (0.2 eV and 25%, with differences under 50% off and 85% right in sign). Trends between faces are barely tested. No measured case had a halogen, a precursor or a large ligand, or was on Mo or a compound.", "In all 26 whole reactions that were checked against tabulated enthalpies (of metal halides, carbonyls and RuO₄), all four methods put the way from the gaseous precursor to the film too far uphill, by a mean 1.6 to 1.9 eV a molecule (47% to 57% of the mean size). Their spread doesn't show this error, and how it's shared among the steps is unknown.", "A random 75 early fragments were searched again, about three times as hard and from another seed. In rev-vdW-DF2 that found a state over 0.1 eV lower (3% of a mean formation energy) in 6 of them, by at most 0.8 eV. The larger ones among them had had about 50 to 65 starts on PET-MAD, where later ones have 112."], "formation_energy_eV": {"reaction": "Al(solid) + 4 CH4(g) → Al(C2H5)2* + 3 H2(g)", "rev-vdW-DF2": 1.27, "r²SCAN+rVV10": 1.35, "optB88-vdW": 1.16, "RPBE": 2.57, "range": "1.41 eV, 89% of their mean size (0.19 eV without RPBE)", "signs": "agree"}, "in_rev-vdW-DF2": {"bonded": "Al to 2 Al and 2 Rh; C to 1 Rh", "bonds_to_the_slab_Å": {"Al1–Rh(s)": [2.41, 2.52], "Al1–Al(s)": [2.9, 3.01], "C2–Rh(s)": [2.32]}, "own_bonds_Å": {"Al1–C2": 2.24, "C2–C5": 1.54, "Al1–C9": 1.98, "C9–C12": 1.53}, "bader_charge_e": 0.8, "bader_charges_e": {"Al1": 1.94, "C2": -0.45, "C5": 0.01, "C9": -0.66, "C12": 0.04}, "work_function_eV": {"clean": 5.05, "with_it": 4.42}, "d_band_centre_of_the_bonded_atoms_when_clean_eV": -1.61, "largest_move_of_a_slab_atom_Å": 0.26, "wavenumbers_cm-1": "23 57 64 75 113 138 162 167 215 229 261 268 289 367 525 571 614 878 900 936 942 970 989 1129 1165 1184 1214 1367 1372 1388 1400 1415 1432 1440 1449 2876 2879 2894 2924 2931 2945 2957 2975 2981 2986", "poses_and_their_eV_above_it_on_the_structures_mesh": [["Al to 2 Al and 2 Rh", -0.05], ["Al to 2 Al and 2 Rh; C to 1 Rh", 0.0]], "structure_Å": "Al1 0.00 0.00 1.91; C2 -1.08 -1.91 2.35; H3 -1.88 -2.65 2.18; H4 -1.59 -1.17 3.00; C5 0.07 -2.60 3.10; H6 1.01 -2.01 3.13; H7 -0.20 -2.81 4.15; H8 0.35 -3.55 2.61; C9 0.12 0.77 3.73; H10 -0.86 1.26 3.89; H11 0.18 -0.03 4.48; C12 1.26 1.78 3.93; H13 1.22 2.59 3.18; H14 2.24 1.31 3.83; H15 1.21 2.25 4.92; Al(s) 1.74 -1.46 -0.06; Al(s) -1.82 1.05 -0.08; Rh(s) 0.81 0.98 -0.14; Rh(s) -0.92 -1.46 0.08"}, "run_times": ["a search for a fragment's poses with the learned potential PET-MAD (79 atoms): 775 s on 16 vCPUs (Intel Xeon).", "relaxations with a learned potential, and not DFT (79 atoms): 50 s on one shared H100.", "rev-vdW-DF2 relaxation of a slab, 6 runs (64 to 79 atoms): 21 to 339 s each on 16 vCPUs (AMD EPYC, Intel Xeon).", "rev-vdW-DF2 single point on a slab, with a search for lower electronic states, 4 runs (64 to 79 atoms): 12 to 808 s each on 16 vCPUs (AMD EPYC, Intel Xeon).", "r²SCAN+rVV10 single point on a slab, with a search for lower electronic states, 2 runs (64 to 79 atoms): 72 to 134 s each on 16 vCPUs (AMD EPYC).", "optB88-vdW single point on a slab, with a search for lower electronic states, 2 runs (64 to 79 atoms): 21 to 54 s each on 16 vCPUs (AMD EPYC, Intel Xeon).", "RPBE single point on a slab, with a search for lower electronic states, 2 runs (64 to 79 atoms): 18 to 110 s each on 16 vCPUs (AMD EPYC, Intel Xeon).", "rev-vdW-DF2 force constants of an adsorbate by finite differences in the DFT code, 3 runs (79 atoms): 268 to 307 s each on 16 vCPUs (AMD EPYC)."]}